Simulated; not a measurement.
{"formula": "Ba2CuTeS5", "space_group": "Cmc2_1", "property": "electric field gradients and quadrupole couplings", "method": {"name": "r²SCAN+rVV10", "program": "dft", "known_error": "In our tests on 74 crystals, none a known magnet or with a U, 83 quadrupole couplings lay typically 10% from the measured ones, but small ones can be far off, and in four salts with nearly degenerate d orbitals Fe's Mössbauer splittings were mostly 1.6 to 3 times too large."}, "notes": ["The gradients are for atoms at rest. Vzz is the tensor's principal value of largest size. A coupling is the size of eQVzz/h, for the isotope's tabulated quadrupole moment Q (Stone, IAEA, INDC(NDS)-0833, 2021). A site's number counts its element's sites in the structure's order.", "Spin–orbit coupling is left out, which can move the gradients at and beside Te. In our tests it moved some heavy elements' by next to nothing, and Bi's in Bi₂Se₃ by over half.", "The gradients are those of the magnetic state, whose order, uneven filling of the orbitals or slight distortion can give a site a gradient or an asymmetry that the structure's symmetry forbids. Where it makes a site's atoms differ, the largest is given. An NQR line leaves out the hyperfine field of that order, which would split it.", "The remaining notes are on the crystal's structure and ground state.", "A non-collinear magnetic order, of which none was calculated, may be lower.", "r²SCAN+rVV10 can choose the wrong magnetic order, or give one to a crystal that really has none."], "caution": "The crystal's structure or ground state is in some doubt; see the notes after the results.", "values": {"sites": {"Ba1": {"Vzz_1e21_V_per_m2": -8.89, "asymmetry": 0.68, "isotope": "137Ba", "quadrupole_coupling_size_MHz": 50.7, "highest_NQR_line_MHz": 27.2}, "Ba2": {"Vzz_1e21_V_per_m2": 8.79, "asymmetry": 0.79, "isotope": "137Ba", "quadrupole_coupling_size_MHz": 50.2, "highest_NQR_line_MHz": 27.6}, "Cu": {"Vzz_1e21_V_per_m2": 3.89, "asymmetry": 0.01, "Vzz_axis": "towards a neighbouring S", "isotope": "63Cu", "quadrupole_coupling_size_MHz": 20.7, "highest_NQR_line_MHz": 10.3}, "Te": {"Vzz_1e21_V_per_m2": -14.6, "asymmetry": 0.8}, "S1": {"Vzz_1e21_V_per_m2": -4.83, "asymmetry": 0.69, "isotope": "33S", "quadrupole_coupling_size_MHz": 8.11, "highest_NQR_line_MHz": 4.36}, "S2": {"Vzz_1e21_V_per_m2": -12.7, "asymmetry": 0.47, "isotope": "33S", "quadrupole_coupling_size_MHz": 21.2, "highest_NQR_line_MHz": 11.0}, "S3": {"Vzz_1e21_V_per_m2": -12.6, "asymmetry": 0.43, "isotope": "33S", "quadrupole_coupling_size_MHz": 21.1, "highest_NQR_line_MHz": 10.9}, "S4": {"Vzz_1e21_V_per_m2": 19.9, "asymmetry": 0.12, "isotope": "33S", "quadrupole_coupling_size_MHz": 33.4, "highest_NQR_line_MHz": 16.7}, "S5": {"Vzz_1e21_V_per_m2": 12.6, "asymmetry": 0.23, "isotope": "33S", "quadrupole_coupling_size_MHz": 21.1, "highest_NQR_line_MHz": 10.6}}}, "structure": {"cell": {"a": 4.102, "b": 18.281, "c": 12.091}, "sites": [["Ba", "4a", 0, 0.1149, 0], ["Ba", "4a", 0, 0.1191, 0.3944], ["Cu", "4a", 0, 0.4713, 0.2337], ["Te", "4a", 0, 0.2114, 0.6941], ["S", "4a", 0, 0.0347, 0.6704], ["S", "4a", 0, 0.2886, 0.0476], ["S", "4a", 0, 0.2918, 0.3413], ["S", "4a", 0, 0.3441, 0.6967], ["S", "4a", 0, 0.4966, 0.4132]], "relaxed_in": "r²SCAN+rVV10", "starting_structure": "a calculated one from the Alexandria database"}, "ground_state": {"method": "r²SCAN+rVV10", "program": "dft", "energy_above_hull_meV_per_atom": 75, "magnetic_order": "antiferromagnetic"}, "notes_on_the_results": {"notes": ["Among the atoms of Cu, Vzz lies along 2 different directions.", "By Löwdin's projections, Cu's d orbitals hold 9.57 electrons, and dxy + dx²−y² − (dxz + dyz)/2 − dz² is +0.13, with z along the axis of Vzz. These counts move charge from anions to cations, so they compare only between sites with like neighbours, and to about 0.03 electron. A positive imbalance makes Vzz more positive, but uneven p orbitals, which aren't counted, often outweigh it.", "The remaining notes are on the crystal's structure and ground state.", "The ground state's band edges weren't searched for again with spin–orbit coupling, so its gap with that may be too wide.", "In r²SCAN+rVV10, a gap as narrow as this crystal's is often half the real one, or less."]}, "run_times": {"this_property": ["r²SCAN+rVV10 single point with electric field gradients (36 atoms, 40 k-points, spin-polarised): 1.9 min on 16 vCPUs (AMD EPYC).", "r²SCAN+rVV10 single point (36 atoms, 40 k-points, spin-polarised): 2.3 min on 16 vCPUs (AMD EPYC).", "Together these used 68 vCPU-minutes."]}}